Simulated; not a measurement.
{"formula": "LuFe2", "space_group": "Fd-3m", "property": "relaxed structure and ground state", "method": {"name": "rVV10", "program": "VASP 6.6.1", "in_general": "The crystal is relaxed with density functional theory in VASP, a plane-wave PAW code, using rVV10, a nonlocal van der Waals functional, with spin. DFT starts from a learned potential's guess (PET-MAD or PET-OMat) where that lies near the starting structure, and from the starting structure too where the guess goes far. A few collinear magnetic orders are tried wherever a moment survives, and the relaxation keeps the starting symmetry unless such an order lowers it. All this is at 0 K, for perfectly ordered crystals, without zero-point energy, spin–orbit coupling or a Hubbard U. VASP gives the energies, forces and stresses, and our own optimiser moves the atoms and the cell, with the stress corrected for the finite cutoff.", "caveats": ["This functional's exchange is a GGA's, which makes a magnetic insulator's gap far too narrow, or closes it. In our test rev-vdW-DF2 gave NiCl₂ 1.0 eV, where HSE06 gave 4.2."]}, "notes": ["This functional's exchange is a GGA's, which makes a magnetic insulator's gap far too narrow, or closes it. In our test rev-vdW-DF2 gave NiCl₂ 1.0 eV, where HSE06 gave 4.2."], "values": {"volume_Å3_per_atom": 15.22, "density_g_per_cm3": 10.43, "formation_energy_eV_per_atom": -0.179, "band_gap_eV": 0.0, "magnetic_order": "ferromagnetic", "net_spin_moment_μB_per_formula_unit": 2.87, "largest_atomic_spin_moment_μB": 1.74}, "structure": {"origin_choice": 2, "cell": {"a": 7.148}, "sites": [["Lu", "8a", 0.125, 0.125, 0.125], ["Fe", "16d", 0.5, 0.5, 0.5]], "relaxed_in": "rVV10", "starting_structure": "a calculated one from the Materials Project", "before_relaxation": {"space_group": "Fd-3m", "origin_choice": 2, "cell": {"a": 7.204}, "sites": [["Lu", "8a", 0.125, 0.125, 0.125], ["Fe", "16d", 0.5, 0.5, 0.5]]}}, "notes_on_the_results": {"notes": ["Relaxed LuFe₂: space group Fd-3m, 6 atoms in the primitive cell, 15.22 Å³ per atom, 10.43 g/cm³", "Neighbours: Lu has 12 Fe at 2.96 Å and 4 Lu at 3.10 Å. Fe has 6 Fe at 2.53 Å and 6 Lu at 2.96 Å [icosahedron].", "Formation energy: −0.179 eV per atom, from hcp Lu (space group P6_3/mmc) and ferromagnetic bcc Fe (space group Im-3m).", "Magnetism: ferromagnetic, with a net moment of 2.87 μB per formula unit (μ₀M = 0.732 T). The moments within atomic spheres, whose radii are about 0.4 of each atom's shortest bond and so grow with it, are Lu −0.24, Fe 1.74 μB.", "This is the lowest state found from 11 collinear starts. On the structure relaxed from parallel spins, rougher runs with fewer k-points give the states these energies in meV per Fe, by the share of Fe–Fe pairs that are opposed: parallel, 0; 1/4 at 2.53 Å and half at 4.38 Å, +85; 1/3 at 2.53 Å and 2/3 at 4.38 Å, +101; 2/3 at 2.53 Å and 2/3 at 4.38 Å (1.2 μB on Fe), +150. With each relaxed and with the full k-points, the best other state lies 84 meV per Fe higher. The list leaves out further states, from +181 up.", "Band gap (rVV10): none, so it is a metal. The density of states at the Fermi level, averaged over about 0.1 eV, is 0.97 per eV per atom. Its spin polarisation is 33%, in favour of the majority spin."]}, "run_times": {"this_calculation": ["VASP, rVV10 single point, 16 runs: from 48 s (6 atoms, 4×4×4 k-mesh, spin-polarised, light settings) to 9.3 min (12 atoms, 256 k-points, spin-polarised) on 16 vCPUs, summing to 49 min.", "The learned potential PET-OMat, finite-difference Hessian to precondition DFT's relaxation, 2 runs: 9 s (12 atoms) and 11 s (6 atoms) on 4 vCPUs (AMD EPYC).", "VASP, rVV10 relaxation, 2 runs (spin-polarised): 3.6 min (6 atoms, 6×6×6 k-mesh, 3 steps) and 19 min (12 atoms, 108 k-points, 4 steps) on 16 vCPUs.", "VASP, rVV10 single point with band energies (6 atoms, 8×8×8 k-mesh, bands at 68 k-points, spin-polarised): 3.6 min on 16 vCPUs (AMD EPYC).", "Together these used 20 vCPU-hours."]}}